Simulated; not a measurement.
{"material": "amorphous Al₀.₇Tm₀.₃O₁.₅ on monolayer WSe₂", "family": "amorphous insulators on monolayer channels", "design": {"channel": "WSe2", "host": "Al", "guest": "Tm", "share": 0.3, "nitrogen": 0}, "what": "one cell of amorphous Al₀.₇Tm₀.₃O₁.₅", "formula": "Al32Tm14O69", "method": "Quenched from the melt with the learned potential PET-MAD, which also gave the vibrations, and relaxed with its cell in r²SCAN (our DFT code). The gap with vibrations is from one snapshot, so its difference from the gap at rest is noisy. A gap is at Γ. It passes over one filled level for every 20 anions, and up to as many empty ones that are spread over fewer than ten atoms. Our DFT code is version 0.2.0, and VASP is version 6.6.1, in our patched build r10. PET-MAD gives forces in two ways, as the gradient of its energy and by a quicker direct prediction, which needn't agree with it. This cell was quenched with the gradient, and the glasses in the method's own check against measurements with the direct forces. The optical permittivity is from r²SCAN in VASP.", "check_against_measurements": {"summary": "This method failed its check, against 20 barriers for holes by photoemission on MoS₂ and WS₂ of one or more layers. A change of insulator was 1.31 eV off (root mean square), where 0.5 was allowed and predicting no change gives 1.28. The values were 1.0 eV off, and the worst, one each of TiO₂ and ZnO, 2.5 eV. Three changes of channel on silica were 0.95 eV off, against 0.57. Six conduction edges by internal photoemission were from 0.4 eV too low to 1.4 eV too high. These figures are from before hydrogen was tethered to the anions in the melt. The channel's gap, which the barrier for electrons subtracts, is unchecked, as are the density, the permittivity and the bonds.", "properties": {}}, "known_limit": "Where our DFT code holds a lanthanide's 4f shell in the core, it uses pslibrary's PAW files with an added f projector. That projector was set by agreement with VASP, so a repeat in VASP isn't wholly independent.", "caveats": ["The learned potential treated Tm as Lu. DFT has Tm with its 4f shell in the core, so the edges leave out any 4f levels.", "By our own rule, a cell is partly crystallised if its cations' strongest Bragg peak is over half a perfect crystal's. Glassy ones have 0.15 to 0.4 of it, and some lie between.", "The hybrid's gaps of these glasses can miss those of real films by about 2 eV either way. Silica's is 9.9 eV against a measured 8.9 (Afanas'ev and Stesmans, 2000)."], "quench_ps": 13.8, "partly_crystallised": false, "density_g_cm3": 5.156, "optical_permittivity_zz": 3.058, "gap_ev": {"r2scan": 4.342, "hse06": 5.378, "dielectric_dependent_pbe0": 6.87, "dielectric_dependent_pbe0_with_vibrations": 6.637}, "cations": {"Al": {"anions_around": 4.281, "median_bond_angstrom": 1.788}, "Tm": {"anions_around": 6.643, "median_bond_angstrom": 2.262}}, "largest_force_left_ev_angstrom": 0.022, "structure_from_learned_potential": {"lattice_angstrom": [[11.168, 0.0, 0.0], [0.0, 11.168, 0.0], [0.0, 0.0, 11.168]], "sites_fractional": [["O", 0.1219, 0.0675, 0.5094], ["O", 0.8526, 0.509, 0.6279], ["O", 0.5253, 0.9409, 0.6736], ["O", 0.41, 0.4743, 0.7826], ["Al", 0.8137, 0.1872, 0.7212], ["Al", 0.507, 0.9921, 0.5226], ["Al", 0.5156, 0.781, 0.7341], ["Al", 0.8066, 0.9121, 0.5331], ["O", 0.3468, 0.1581, 0.9368], ["Tm", 0.0616, 0.6425, 0.89], ["O", 0.1242, 0.0463, 0.9032], ["Al", 0.6177, 0.9832, 0.7951], ["Tm", 0.2273, 0.4253, 0.6426], ["O", 0.1278, 0.8552, 0.3281], ["Al", 0.6395, 0.6388, 0.9452], ["Tm", 0.1893, 0.4659, 0.115], ["Al", 0.5135, 0.156, 0.9715], ["O", 0.555, 0.2982, 0.9234], ["O", 0.1005, 0.8309, 0.5724], ["Al", 0.279, 0.024, 0.8759], ["O", 0.6707, 0.9675, 0.4734], ["Al", 0.0386, 0.2507, 0.1483], ["O", 0.86, 0.9146, 0.9465], ["Al", 0.5561, 0.4105, 0.8137], ["O", 0.3496, 0.9826, 0.4833], ["O", 0.0353, 0.5705, 0.0755], ["Al", 0.935, 0.4519, 0.4931], ["Tm", 0.1334, 0.2514, 0.4038], ["O", 0.1053, 0.7963, 0.0781], ["O", 0.328, 0.2226, 0.3295], ["O", 0.4873, 0.7055, 0.8676], ["O", 0.7848, 0.5968, 0.0125], ["O", 0.673, 0.3736, 0.2179], ["Al", 0.0708, 0.9307, 0.4516], ["O", 0.1436, 0.6075, 0.6803], ["O", 0.7441, 0.1526, 0.2825], ["O", 0.8899, 0.6925, 0.7983], ["O", 0.8765, 0.6346, 0.2255], ["O", 0.6769, 0.1156, 0.0414], ["Al", 0.3372, 0.5384, 0.3532], ["Al", 0.6248, 0.1132, 0.1881], ["Al", 0.2608, 0.2912, 0.9314], ["O", 0.3151, 0.8932, 0.9552], ["Tm", 0.0079, 0.2814, 0.865], ["O", 0.5978, 0.3579, 0.6701], ["O", 0.256, 0.6271, 0.9565], ["O", 0.8934, 0.9553, 0.1813], ["O", 0.9147, 0.9706, 0.4296], ["Al", 0.6042, 0.4524, 0.334], ["O", 0.937, 0.1511, 0.0201], ["Al", 0.2688, 0.0809, 0.5739], ["Al", 0.8263, 0.8358, 0.8102], ["Tm", 0.6596, 0.5267, 0.5944], ["O", 0.1204, 0.8096, 0.8021], ["O", 0.6776, 0.5321, 0.806], ["O", 0.0701, 0.3824, 0.5306], ["O", 0.2145, 0.578, 0.2631], ["O", 0.1901, 0.3194, 0.7956], ["Al", 0.4397, 0.7316, 0.5262], ["Al", 0.2034, 0.7568, 0.6783], ["O", 0.5596, 0.6836, 0.6138], ["Tm", 0.4817, 0.8837, 0.0663], ["O", 0.73, 0.7801, 0.2953], ["Al", 0.8355, 0.4806, 0.792], ["O", 0.6338, 0.7717, 0.0379], ["O", 0.8797, 0.9062, 0.6763], ["O", 0.282, 0.2371, 0.5604], ["O", 0.3301, 0.4319, 0.4685], ["Tm", 0.0632, 0.9893, 0.7287], ["O", 0.1226, 0.3515, 0.2461], ["O", 0.9641, 0.1485, 0.7337], ["O", 0.5023, 0.1533, 0.5218], ["Al", 0.6292, 0.8805, 0.3467], ["Al", 0.8069, 0.663, 0.3752], ["O", 0.9576, 0.6019, 0.4339], ["O", 0.36, 0.7587, 0.1495], ["Al", 0.8868, 0.5214, 0.1068], ["O", 0.339, 0.3957, 0.02], ["O", 0.9797, 0.4752, 0.8535], ["O", 0.559, 0.3525, 0.4466], ["O", 0.6698, 0.8316, 0.7968], ["Al", 0.2549, 0.7707, 0.0322], ["Al", 0.6212, 0.2506, 0.5553], ["Tm", 0.3217, 0.853, 0.3195], ["Al", 0.3207, 0.1339, 0.2007], ["Al", 0.8753, 0.0579, 0.2983], ["Al", 0.3984, 0.5745, 0.9043], ["O", 0.3589, 0.769, 0.659], ["O", 0.5952, 0.9634, 0.2199], ["O", 0.2603, 0.0237, 0.7183], ["Tm", 0.0578, 0.9893, 0.0711], ["Al", 0.8095, 0.071, 0.9693], ["O", 0.5177, 0.0104, 0.9102], ["O", 0.1626, 0.1248, 0.1639], ["Al", 0.4012, 0.2821, 0.458], ["O", 0.8073, 0.7546, 0.5131], ["O", 0.1232, 0.3053, 0.0175], ["O", 0.9648, 0.1874, 0.2854], ["O", 0.6825, 0.5661, 0.4066], ["O", 0.7499, 0.1753, 0.5839], ["Al", 0.8168, 0.3033, 0.2683], ["Tm", 0.9594, 0.6919, 0.6145], ["O", 0.4825, 0.1833, 0.1365], ["O", 0.4998, 0.8398, 0.4248], ["O", 0.4641, 0.4909, 0.2666], ["Tm", 0.0652, 0.6872, 0.2486], ["O", 0.7394, 0.0807, 0.818], ["O", 0.362, 0.9866, 0.197], ["Tm", 0.799, 0.7907, 0.1171], ["Tm", 0.5132, 0.3868, 0.1029], ["O", 0.837, 0.3718, 0.4067], ["O", 0.5306, 0.5309, 0.988], ["O", 0.8188, 0.3216, 0.8028], ["O", 0.9013, 0.3671, 0.1444], ["O", 0.3426, 0.6758, 0.4252]]}, "structure_after_r2scan": {"lattice_angstrom": [[11.133, 0.086, -0.071], [0.086, 11.133, 0.019], [-0.071, 0.019, 11.258]], "sites_fractional": [["O", 0.1219, 0.0678, 0.5121], ["O", 0.8507, 0.5088, 0.6276], ["O", 0.5263, 0.942, 0.67], ["O", 0.4085, 0.4741, 0.7817], ["Al", 0.8108, 0.1877, 0.7217], ["Al", 0.508, 0.9931, 0.5196], ["Al", 0.5162, 0.7815, 0.7328], ["Al", 0.8071, 0.9173, 0.5317], ["O", 0.3462, 0.1579, 0.9399], ["Tm", 0.0603, 0.6411, 0.8903], ["O", 0.1235, 0.0498, 0.9005], ["Al", 0.6149, 0.9844, 0.7939], ["Tm", 0.2305, 0.4234, 0.6463], ["O", 0.1284, 0.8578, 0.3294], ["Al", 0.6381, 0.6389, 0.9432], ["Tm", 0.1912, 0.4666, 0.118], ["Al", 0.5137, 0.1553, 0.9717], ["O", 0.5552, 0.2972, 0.9243], ["O", 0.1002, 0.8305, 0.5728], ["Al", 0.2794, 0.0259, 0.8762], ["O", 0.6695, 0.9701, 0.4698], ["Al", 0.0412, 0.2522, 0.1502], ["O", 0.8592, 0.9133, 0.9449], ["Al", 0.5563, 0.4085, 0.8143], ["O", 0.3497, 0.9833, 0.482], ["O", 0.0347, 0.5715, 0.0766], ["Al", 0.9347, 0.4519, 0.4955], ["Tm", 0.1318, 0.2531, 0.4064], ["O", 0.1061, 0.7953, 0.0794], ["O", 0.328, 0.2239, 0.3292], ["O", 0.4869, 0.7055, 0.8642], ["O", 0.7847, 0.5976, 0.0123], ["O", 0.6745, 0.375, 0.221], ["Al", 0.072, 0.9315, 0.453], ["O", 0.1454, 0.6067, 0.6836], ["O", 0.7468, 0.1519, 0.2791], ["O", 0.8885, 0.6913, 0.7963], ["O", 0.8763, 0.6312, 0.2265], ["O", 0.6748, 0.1104, 0.0406], ["Al", 0.337, 0.5389, 0.3554], ["Al", 0.6266, 0.1111, 0.1869], ["Al", 0.26, 0.2919, 0.9343], ["O", 0.3114, 0.8948, 0.9583], ["Tm", 0.0072, 0.278, 0.8664], ["O", 0.5954, 0.3522, 0.6732], ["O", 0.2573, 0.6274, 0.9569], ["O", 0.8978, 0.9518, 0.181], ["O", 0.9158, 0.973, 0.4296], ["Al", 0.6043, 0.4534, 0.3352], ["O", 0.9347, 0.1493, 0.0174], ["Al", 0.2702, 0.0797, 0.5757], ["Al", 0.8252, 0.8357, 0.8092], ["Tm", 0.6554, 0.5214, 0.5933], ["O", 0.1185, 0.8085, 0.8014], ["O", 0.676, 0.5311, 0.8053], ["O", 0.0717, 0.3836, 0.5341], ["O", 0.2127, 0.5804, 0.2662], ["O", 0.1896, 0.3188, 0.7983], ["Al", 0.4399, 0.7352, 0.5265], ["Al", 0.2035, 0.7555, 0.6801], ["O", 0.5602, 0.6835, 0.6139], ["Tm", 0.4804, 0.8855, 0.0665], ["O", 0.7307, 0.7794, 0.2927], ["Al", 0.8351, 0.4812, 0.7905], ["O", 0.6316, 0.7706, 0.0369], ["O", 0.8779, 0.9056, 0.6759], ["O", 0.283, 0.2364, 0.5606], ["O", 0.3304, 0.4319, 0.47], ["Tm", 0.0635, 0.9894, 0.7272], ["O", 0.1225, 0.3527, 0.2481], ["O", 0.9612, 0.1475, 0.734], ["O", 0.5021, 0.1547, 0.5179], ["Al", 0.6301, 0.8797, 0.3461], ["Al", 0.8063, 0.6627, 0.3756], ["O", 0.9562, 0.6013, 0.4366], ["O", 0.3619, 0.759, 0.149], ["Al", 0.8872, 0.5203, 0.1074], ["O", 0.3393, 0.3949, 0.0217], ["O", 0.9785, 0.4743, 0.8548], ["O", 0.5619, 0.3574, 0.4512], ["O", 0.6683, 0.8318, 0.7978], ["Al", 0.2552, 0.7699, 0.033], ["Al", 0.6204, 0.2491, 0.5565], ["Tm", 0.3224, 0.853, 0.3175], ["Al", 0.3218, 0.1361, 0.2013], ["Al", 0.8789, 0.056, 0.2954], ["Al", 0.3986, 0.5765, 0.9008], ["O", 0.3584, 0.771, 0.6579], ["O", 0.5972, 0.9618, 0.2182], ["O", 0.2617, 0.024, 0.7196], ["Tm", 0.0594, 0.9904, 0.0682], ["Al", 0.8074, 0.0701, 0.967], ["O", 0.5142, 0.0102, 0.9072], ["O", 0.164, 0.1261, 0.1612], ["Al", 0.4005, 0.2817, 0.4577], ["O", 0.8098, 0.76, 0.5084], ["O", 0.1226, 0.308, 0.0196], ["O", 0.968, 0.1852, 0.2838], ["O", 0.6826, 0.5666, 0.408], ["O", 0.7498, 0.1718, 0.5838], ["Al", 0.8194, 0.3024, 0.2689], ["Tm", 0.9582, 0.6928, 0.6145], ["O", 0.4838, 0.1837, 0.1361], ["O", 0.5012, 0.8397, 0.4232], ["O", 0.4617, 0.4888, 0.2676], ["Tm", 0.0629, 0.6905, 0.2488], ["O", 0.7359, 0.0821, 0.8174], ["O", 0.3634, 0.988, 0.1976], ["Tm", 0.7976, 0.7889, 0.1158], ["Tm", 0.5155, 0.3872, 0.1024], ["O", 0.843, 0.3685, 0.4065], ["O", 0.5307, 0.5305, 0.9857], ["O", 0.8178, 0.3224, 0.8014], ["O", 0.9013, 0.3653, 0.1444], ["O", 0.3451, 0.6764, 0.4256]]}, "run_times": ["r²SCAN and HSE06 on the channel in our DFT code, 2 runs (3 to 12 atoms): 24 to 45 s each on 16 vCPUs (AMD EPYC, Intel Xeon).", "melt and quench of the film with PET-MAD, 16 runs (147 atoms): 2,008 to 3,224 s each on 4 vCPUs (AMD EPYC).", "relaxation of the sheet on the film with PET-MAD and D3, 16 runs (183 atoms): 405 to 736 s each on 4 vCPUs (AMD EPYC, Intel Xeon).", "r²SCAN+rVV10 relaxation of the stack in our DFT code, 16 runs (183 atoms): 72 to 157 s each on 16 vCPUs (AMD EPYC).", "melt, quench and vibrations of the glass with PET-MAD, on its energy's gradient, 6 runs (115 atoms): 3,585 to 3,791 s each on 4 vCPUs (AMD EPYC, Intel Xeon).", "r²SCAN relaxation of the glass in our DFT code, 6 runs (115 atoms): 138 to 377 s each on 16 vCPUs (AMD EPYC, Intel Xeon).", "levels of the glass in our DFT code, once with HSE06 and twice with dielectric-dependent PBE0, 6 runs (115 atoms): 212 to 679 s each on 16 vCPUs (AMD EPYC, Intel Xeon)."]}